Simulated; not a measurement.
{"formula": "AcMn2I8", "space_group": "C2/m", "property": "relaxed structure and formation energy", "method": {"name": "r²SCAN+U+rVV10 (U = 1.7 eV on Mn)", "program": "our DFT code", "known_error": "On oxides and halides with a U in our tests, it missed measured formation enthalpies by 0.03 eV per atom and volumes by 2% on average."}, "notes": ["A learned potential took the relaxation's first steps, and DFT finished it. No distortion of lower symmetry was looked for, except any that an order of spins or orbitals brings, so the crystal may be unstable against one.", "The values with spin–orbit coupling rest on a further run, with no atom moved and the spins started along c. All the others leave it out. In our tests on six compounds, our DFT code and VASP differed by 0.01 eV per atom on average in the coupling's effect on the formation energy.", "The hull is built from a list of measured and predicted phases of these elements, in the same method. Most of those were relaxed by a learned potential and then loosely by DFT, which in a few left the potential's cell as it was.", "The energies of the metals with a U, and of O₂, F₂ and Cl₂, each have a shift that is fitted to measured formation enthalpies.", "A label such as I1 counts that element's sites, in the structure's order.", "The formation energy is relative to Mn's fitted energy, fcc Ac and solid I₂.", "Our list of phases has no other structure of this formula, so none was compared.", "Actinium has no stable isotope, so this crystal is radioactive.", "Its gap is called direct or indirect in the zone of the magnetic cell, which is twice as large as the crystal's primitive cell and folds its bands.", "In our tests on five chlorides and bromides, the gap in r²SCAN with a U was up to 1.5 eV too narrow.", "With spin–orbit coupling a gap in r²SCAN+U+rVV10 is usually too narrow, so it needn't be nearer the real one than the gap without.", "r²SCAN+U+rVV10 can choose the wrong magnetic order, or give one to a crystal that really has none."], "caution": "Some of these results are doubtful; see the notes after them.", "values": {"formation_energy_eV_per_atom": -0.978, "energy_above_hull_meV_per_atom": 156, "band_gap_eV": 0.96, "gap_is_direct": false, "least_direct_gap_eV": 0.98, "density_g_per_cm3": 4.39, "volume_Å3_per_atom": 46.48, "magnetic_order": "antiferromagnetic", "kind_of_order_is_decided_in_this_method": true, "net_moment_μB_per_formula_unit": 0.0, "formation_energy_with_spin_orbit_eV_per_atom": -0.964, "band_gap_with_spin_orbit_eV": 0.83, "dimensions_of_bonding": 1, "is_polar": false, "nearest_neighbours_Å": {"Mn–I": 2.68, "Ac–I": 3.27}, "neighbours": {"Mn": "4 I (1 at 2.68, 1 at 2.71 and 2 at 2.73 Å) [MnI₄ tetrahedron, angles 96 to 117°]", "Ac": "6 I at 3.27 Å [AcI₆ octahedron, angles 84 to 96°]", "I1": "1 Mn at 2.71 Å and 1 Ac at 3.27 Å", "I2": "1 Mn at 2.68 Å", "I3": "1 Mn at 2.73 Å and 1 Ac at 3.27 Å"}, "lowest_mixture_of_other_formulas": [{"formula": "MnI2", "space_group": "P-3m1", "share_of_atoms": 0.545, "formation_energy_eV_per_atom": -0.848, "structure_is_from": "the Materials Project"}, {"formula": "AcI3", "space_group": "P6_3/m", "share_of_atoms": 0.364, "formation_energy_eV_per_atom": -1.845, "structure_is_by_analogy": true}, {"formula": "I2", "share_of_atoms": 0.091}], "energy_above_that_mixture_meV_per_atom": 156}, "structure": {"cell": {"a": 12.505, "b": 11.651, "c": 7.117, "beta": 99.54}, "sites": [["Mn", "4i", 0.2304, 0, 0.6694], ["Ac", "2a", 0, 0, 0], ["I", "4i", 0.232, 0, 0.2891], ["I", "4i", 0.4465, 0, 0.7768], ["I", "8j", 0.1195, 0.1872, 0.7629]], "relaxed_in": "r²SCAN+U+rVV10 (U = 1.7 eV on Mn)", "before_relaxation": {"source": "a calculated one from the Alexandria database", "space_group": "C2/m", "cell": {"a": 12.658, "b": 12.761, "c": 7.428, "beta": 101.03}, "sites": [["Mn", "4i", 0.2196, 0, 0.6673], ["Ac", "2a", 0, 0, 0], ["I", "4i", 0.2266, 0, 0.3101], ["I", "4i", 0.4267, 0, 0.7915], ["I", "8j", 0.1178, 0.1694, 0.7716]]}}, "notes_on_the_results": {"notes": ["Through its 4 I, Mn shares an edge with 1 Ac, and a corner with 1 Ac. Through its 6 I, Ac shares edges with 2 Mn, and corners with 2 Mn.", "The strongest bonds, judged by their lengths, form chains, and the shortest contact between those is I–I at 3.24 Å.", "Occupations of the d shells' natural orbitals, out of 1 for each spin, with U = 1.7 eV on Mn: Mn, majority 1.00 × 3, 0.99, 0.98 and minority 0.09 × 2, 0.06, 0.04, 0.03.", "Its band edges weren't searched for again with spin–orbit coupling, so its gap with that may be too wide."]}, "run_times": {"relaxation_and_ground_state": ["The learned potential PET-OMat, first guess at the structure, which DFT may not use (11 atoms): 10 s on 4 vCPUs (AMD EPYC).", "Our DFT code, r²SCAN+U+rVV10 single point, 4 runs (11 atoms, spin-polarised): from 63 s (30 k-points, light settings) to 2.9 min (24 k-points) on 4 vCPUs (Intel Xeon), summing to 6.8 min.", "Our DFT code, r²SCAN+U+rVV10 single point, 21 runs (spin-polarised): from 16 s (11 atoms, 32 k-points, light settings) to 98 s (22 atoms, 20 k-points, light settings) on 16 vCPUs (Intel Xeon), summing to 18 min.", "Our DFT code, r²SCAN+U+rVV10 relaxation, 6 runs (spin-polarised): from 1.9 min (11 atoms, 90 k-points, 2 steps) to 24 min (22 atoms, 48 k-points, 6 steps) on 16 vCPUs (Intel Xeon), summing to 46 min.", "Our DFT code, r²SCAN+U+rVV10 single point with band energies, 3 runs (22 atoms, spin-polarised): from 1.7 min (12 k-points, bands at 12 k-points) to 10 min (48 k-points, bands at 108 k-points) on 16 vCPUs (Intel Xeon), summing to 16 min.", "Our DFT code, r²SCAN+U+rVV10+SOC single point with band energies (22 atoms, 12 k-points, bands at 12 k-points): 10 min on 32 vCPUs (Intel Xeon).", "Together these used 27 vCPU-hours."]}}